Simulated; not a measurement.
{"formula": "Ba2Au3Zn4Sn", "space_group": "P-4m2", "property": "relaxed structure and formation energy", "method": {"name": "r²SCAN", "program": "dft", "known_error": "On alloys and other crystals with few anions or none in our tests, it missed measured formation enthalpies by 0.05 eV per atom and volumes by 1.5% on average. Its competing phases and elements may have used any of our builds. Put on one zero, their energies agreed within 0.13 meV per atom in nine of ten, but about one magnetic run in fifty ended in another state."}, "notes": ["A learned potential took the relaxation's first steps, and DFT finished it. No distortion of lower symmetry was looked for, except any that an order of spins or orbitals brings, so the crystal may be unstable against one.", "The values with spin–orbit coupling rest on a further run, with no atom moved. All the others leave it out.", "The hull is built from a list of measured and predicted phases of these elements, in the same method. Most of those were relaxed by a learned potential and then loosely by DFT, which in a few left the potential's cell as it was.", "In our tests the cohesive energies of 22 transition metals missed by 0.4 eV per atom on average, and a compound carries its elements' errors in proportion.", "The states at the Fermi level are averaged over about 0.1 eV.", "A label such as Au1 counts that element's sites, in the structure's order.", "The formation energy is relative to bcc Ba, fcc Au, hcp Zn and grey Sn.", "Our list of phases has no other structure of this formula, so none was compared.", "r²SCAN puts grey tin, the reference for Sn, about 0.1 eV per atom too far below white tin, the metal (against the real difference in Mehl et al., arXiv:2010.07168). So a metal's formation energy can be about 0.1 eV too high for each Sn atom, as our fit to measured intermetallics also finds, with a wide scatter. That changes its energy above the hull only where elemental Sn is a competing phase."], "values": {"formation_energy_eV_per_atom": -0.509, "energy_above_hull_meV_per_atom": 44, "cohesive_energy_eV_per_atom": 2.86, "band_gap_eV": 0.0, "states_at_fermi_level_per_eV_per_atom": 0.52, "unenhanced_sommerfeld_coefficient_mJ_per_K2_per_mol_of_atoms": 1.22, "density_g_per_cm3": 8.91, "volume_Å3_per_atom": 23.23, "magnetic_order": "none", "formation_energy_with_spin_orbit_eV_per_atom": -0.515, "band_gap_with_spin_orbit_eV": 0.0, "states_at_fermi_level_with_spin_orbit_per_eV_per_atom": 0.51, "dimensions_of_bonding": 3, "is_polar": false, "nearest_neighbours_Å": {"Au–Zn": 2.65, "Zn–Sn": 2.75, "Ba–Zn": 3.52}, "neighbours": {"Ba": "8 Zn at 3.52 Å, 6 Au (4 at 3.55 and 2 at 3.60 Å) and 2 Sn at 3.60 Å", "Au1": "4 Zn at 2.75 Å, 4 Sn at 3.28 Å and 4 Ba at 3.60 Å [distorted cuboctahedron]", "Au2": "5 Zn at 2.65 Å and 4 Ba at 3.55 Å", "Zn1 and Zn2": "4 Au at 2.65 Å, 4 Zn at 3.28 Å and 4 Ba at 3.52 Å", "Zn3": "3 Au (1 at 2.65 and 2 at 2.75 Å), 2 Sn at 2.75 Å and 4 Ba at 3.52 Å", "Sn": "4 Zn at 2.75 Å, 4 Au at 3.28 Å and 4 Ba at 3.60 Å [distorted cuboctahedron]"}, "lowest_mixture_of_other_formulas": [{"formula": "Ba2Au5Zn5", "space_group": "Amm2", "share_of_atoms": 0.525, "formation_energy_eV_per_atom": -0.537, "structure_is_by_analogy": true}, {"formula": "BaAuSn", "space_group": "Imm2", "share_of_atoms": 0.244, "formation_energy_eV_per_atom": -0.807, "structure_is_from": "OQMD"}, {"formula": "BaZn13", "space_group": "Fm-3c", "share_of_atoms": 0.175, "formation_energy_eV_per_atom": -0.216, "structure_is_from": "the Materials Project"}, {"formula": "BaZnSn", "space_group": "P6_3/mmc", "share_of_atoms": 0.056, "formation_energy_eV_per_atom": -0.636, "structure_is_from": "the Materials Project"}], "energy_above_that_mixture_meV_per_atom": 44}, "structure": {"cell": {"a": 4.636, "c": 10.806}, "sites": [["Ba", "2g", 0, 0.5, 0.2546], ["Au", "1a", 0, 0, 0], ["Au", "2g", 0, 0.5, 0.6188], ["Zn", "1c", 0.5, 0.5, 0.5], ["Zn", "1d", 0, 0, 0.5], ["Zn", "2g", 0, 0.5, 0.8637], ["Sn", "1b", 0.5, 0.5, 0]], "relaxed_in": "r²SCAN", "before_relaxation": {"source": "a calculated one from the Alexandria database", "space_group": "P-4m2", "cell": {"a": 4.614, "c": 11.251}, "sites": [["Ba", "2g", 0, 0.5, 0.2561], ["Au", "1a", 0, 0, 0], ["Au", "2g", 0, 0.5, 0.6226], ["Zn", "1c", 0.5, 0.5, 0.5], ["Zn", "1d", 0, 0, 0.5], ["Zn", "2g", 0, 0.5, 0.8602], ["Sn", "1b", 0.5, 0.5, 0]]}}, "notes_on_the_results": {"notes": ["No lower state came from starting with parallel spins."]}, "run_times": {"relaxation_and_ground_state": ["The learned potential PET-MAD, first guess at the structure, which DFT may not use (10 atoms): 17 s on 4 vCPUs (AMD EPYC).", "r²SCAN single point, 5 runs (10 atoms): from 12 s (144 k-points, light settings) to 27 s (384 k-points) on 4 vCPUs (AMD EPYC), summing to 1.8 min.", "r²SCAN relaxation (10 atoms, 192 k-points, 5 steps): 14 s on 16 vCPUs (AMD EPYC).", "r²SCAN single point with band energies (10 atoms, 196 k-points, bands at 111 k-points): 21 s on 16 vCPUs (AMD EPYC).", "r²SCAN single point with density of states (10 atoms, 147 k-points, 1,176-point k-mesh for the density of states): 18 s on 16 vCPUs (AMD EPYC).", "r²SCAN+SOC single point with density of states (10 atoms, 147 k-points, 1,176-point k-mesh for the density of states): 66 s on 16 vCPUs (AMD EPYC).", "Together these used 40 vCPU-minutes."]}}